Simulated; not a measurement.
{"formula": "MoFeCo6", "space_group": "P4/mmm", "property": "magnetic ground state among collinear orders", "method": {"name": "r²SCAN", "program": "dft", "known_error": "On metals of V to Ni other than oxides and halides in our tests, it told rightly whether a magnet has a net moment or is an antiferromagnet in 82 of 96, made strong magnets' net moments 14% too large on average, and gave moments to 13 of 22 that have no magnetic order. Its competing phases and elements may have used any of our builds. Put on one zero, their energies agreed within 0.13 meV per atom in nine of ten, but about one magnetic run in fifty ended in another state."}, "notes": ["The moments are spins alone, and a site's is that within a sphere whose radius is about 0.4 of its atom's shortest bond.", "A label such as Co1 counts that element's sites, in the structure's order.", "Moments that are too large can reverse the polarisation's sign, as they do in iron.", "r²SCAN puts the magnetic metals Cr, Fe and Co too low in energy beside many of their compounds, so one that has been made can seem unstable, most of all where that element is among its competing phases.", "In our tests r²SCAN made most magnetic metals' net moments too large, a few by over half. A weak moment can be several times too large, and even a large one may not be real."], "caution": "Some of these results are doubtful; see the notes after them.", "structure": {"cell": {"a": 5.052, "c": 3.512}, "sites": [["Mo", "1a", 0, 0, 0], ["Fe", "1c", 0.5, 0.5, 0], ["Co", "2f", 0, 0.5, 0], ["Co", "4k", 0.2537, 0.2537, 0.5]], "relaxed_in": "r²SCAN", "starting_structure": "a calculated one from the Alexandria database"}, "values": {"magnetic_order": "ferromagnetic", "kind_of_order_is_decided_in_this_method": true, "net_moment_μB_per_formula_unit": 9.95, "magnetisation_T": 1.29, "site_moments_μB": {"Mo": -0.44, "Fe": 3.05, "Co1": 1.47, "Co2": 1.31}, "spin_polarisation_at_fermi_level_percent": -58, "list_of_orders": [{"order": "parallel spins", "energy_meV_per_magnetic_atom": 0}, {"order": "parallel spins on Fe and Co2 with Co1 opposed", "energy_meV_per_magnetic_atom": 70}, {"order": "spins opposed in none of the Co2–Fe pairs at 2.49 Å, none of the Co2–Co2 pairs at 2.49 Å and half of the Co1–Co2 pairs at 2.50 Å", "energy_meV_per_magnetic_atom": 74}]}, "ground_state": {"method": "r²SCAN", "program": "dft", "energy_above_hull_meV_per_atom": 189}, "notes_on_the_results": {"notes": ["By their coarse meshes of k-points, the list's energies can be several meV off.", "The polarisation is averaged over about 0.1 eV, and is negative since it favours the minority spin.", "The opposed moments on Mo are too small to count in the order's name, and over 0.5 μB they would make it ferrimagnetic.", "This is the lowest state found from 18 collinear starts. The list's distances and energies, per Fe or Co atom, are from rougher runs with fewer k-points, on the structure relaxed from parallel spins. With the two compared states relaxed and with the full k-points, the best other state lies 63 meV per Fe or Co atom higher. The list leaves out further states, from +104 up."]}}